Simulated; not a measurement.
{"formula": "ZnS", "space_group": "R3m", "property": "point defect", "of": {"defect": "Zn vacancy", "site": ["Zn", "3a", 0, 0, 0]}, "method": {"name": "HSE06 supercell at one k-point, with the atoms held where r²SCAN left them after a search in PBEsol, and corrected for its size", "program": "VASP 6.6.1, with our DFT code for the band gap and the permittivities, and pydefect 0.10.1 for the correction", "known_error": "This sort of defect wasn't checked systematically, but donors' levels deeper than 0.1 eV were 0.3 eV from measured ones on average, and anion vacancies' 0.5 eV; it binds localised holes less deeply than our study in r²SCAN, by up to 2 eV in the widest gaps."}, "notes": ["VASP then ran HSE06 on six of the defect's structures and on the perfect cell, with the atoms held. Those are the states that were stable in r²SCAN or might become so, and the hybrid hasn't tested any other charge. The valence-band top is the perfect cell's highest level, moved by r²SCAN's step from its k-point to the true top, and the gap of 3.4 eV is HSE06's by our DFT code.", "At a charge of 0 or above, the vacancy's holes can bond the anions around it in many ways. So further starting structures brought those anions together, or moved one towards the empty site. The most promising new structures, if any, were also relaxed in r²SCAN, and count where it finds them clearly lower. A still lower one isn't ruled out.", "Only the nearest neighbours are listed, so longer bonds may be left out.", "The remaining notes are on the crystal's structure and ground state.", "The gap in r²SCAN is typically 20 to 30% too narrow, by our tests."], "caution": "Some of these results are doubtful; see the notes after them.", "values": {"host_band_gap_eV": 3.42, "stable_charges": [2, 0, -1, -2], "transition_levels": [{"charges": "+2/0", "above_valence_band_eV": 0.6, "below_conduction_band_eV": 2.82}, {"charges": "0/-1", "above_valence_band_eV": 1.02, "below_conduction_band_eV": 2.4}, {"charges": "-1/-2", "above_valence_band_eV": 1.06, "below_conduction_band_eV": 2.36}]}, "structure": {"cell": {"a": 3.807, "c": 46.807}, "sites": [["Zn", "3a", 0, 0, 0], ["Zn", "3a", 0, 0, 0.1334], ["Zn", "3a", 0, 0, 0.2667], ["Zn", "3a", 0, 0, 0.4], ["Zn", "3a", 0, 0, 0.5335], ["S", "3a", 0, 0, 0.0499], ["S", "3a", 0, 0, 0.1834], ["S", "3a", 0, 0, 0.3166], ["S", "3a", 0, 0, 0.45], ["S", "3a", 0, 0, 0.5834]], "relaxed_in": "r²SCAN", "starting_structure": "a measured one from the Crystallography Open Database"}, "ground_state": {"method": "r²SCAN", "program": "our DFT code", "energy_above_hull_meV_per_atom": 0, "magnetic_order": "none"}, "notes_on_the_results": {"notes": ["Charges from +2 to −2 were calculated, in a supercell of 70 atoms whose images lie 10.1 Å apart. There, at one mean-value k-point, away from Γ, VASP relaxed 27 defect structures with PBEsol, and then, with r²SCAN, the best at each charge that the defect held. A relaxation stops, often at its first step in the second functional, once it is predicted to gain under 4 meV more in the first or 8 meV in the second, and that gain is counted. One that runs out of steps may have up to 50 meV left. The size correction (after Kumagai and Oba) uses a static permittivity of 8.3 to 8.7 by axis. Of three sites it is on the one that is lowest at a charge of −2, by 0.01 and 0.02 eV in PBEsol. Its other charges were started only there, and on another site its levels may differ. Of the five sites that Zn has, only three were calculated.", "As the Fermi level rises through the gap, the defect's charge goes from +2 to 0, then −1, then −2. (+2/0) lies 0.60 eV above the valence-band top and 2.82 eV below the conduction-band bottom. It takes more than one electron at once (negative U), and there the charge +1 lies 0.49 eV higher. (0/−1) lies 1.02 eV above the valence-band top and 2.40 eV below the conduction-band bottom. (−1/−2) lies 1.06 eV above the valence-band top and 2.36 eV below the conduction-band bottom.", "Counting from the valence-band top, the study from r²SCAN's energies, in the same gap, has (+2/−1) unsettled at 0.51 eV; (−1/−2) at 1.33 eV. That study's energy at a charge of −1 isn't plain r²SCAN's, whose self-interaction tends to spread a carrier. The trapped hole's energy is taken from its orbital, as calculated in the same structure without that carrier.", "At a charge of −2, its 4 nearest S (at first 2.33 Å away) move about 0.1 Å inwards. At a charge of −1, with one unpaired electron and 52% of the atoms' spin on one S, its 4 nearest S (at first 2.33 Å away) move by up to 0.1 Å outwards and 0.1 Å inwards. At a charge of 0, its 4 nearest S (at first 2.33 Å away) move by 0.1 to 0.6 Å inwards, and two S have formed a bond of 2.12 Å. At a charge of +2, one S atom nearby moves 2.1 Å, into the empty site, and then has 2 S at 2.09 Å.", "With self-interaction taken out, the study in r²SCAN traps a hole 1.33 eV from the valence-band top, at a charge of −1. Methods can differ by half an eV or more on such a carrier, even on one structure.", "The charge −1 is stable by only 0.02 eV, which is within this method's error, so it may not be stable at all. HSE06 often makes so wide a gap too narrow, by a few tenths of an eV or, in the widest, by over 2 eV, so levels may lie further from one edge or both than is given, and one just inside the true gap may be missed.", "Another form of this crystal is 2 meV per atom lower, so this one may be unstable to a distortion that this supercell can't hold."]}, "run_times": {"this_property": ["Our DFT code, r²SCAN single point (10 atoms, 64 k-points): 7 s on 4 vCPUs (AMD EPYC).", "Our DFT code, HSE06 single point (10 atoms, 64 k-points): 36 s on 16 vCPUs (AMD EPYC).", "Our DFT code, r²SCAN single point with band energies (10 atoms, 121 k-points, bands at 4 k-points): 8 s on 4 vCPUs (AMD EPYC).", "Our DFT code, r²SCAN DFPT Γ-point phonons, permittivity and Born charges with their ground state (10 atoms, 100 k-points, further k-points of its own for the field's response): 40 s on 16 vCPUs (AMD EPYC).", "pydefect, finite-size charge corrections, 38 runs: 2 to 5 s each on 4 vCPUs, summing to 92 s.", "Its runs, timed or not, include those on the perfect crystal, and the semilocal search for the defect's structures."]}}